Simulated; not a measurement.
{"formula": "NaIn2CrCl6", "space_group": "P2_1/c", "property": "refractive index and optical absorption", "method": {"name": "r²SCAN+U+rVV10 by independent particles, moved to HSE06's gap, without excitons, local fields, phonons or spin–orbit coupling", "program": "dft", "known_error": "We have no test on magnets, and in our tests on 54 other crystals with direct gaps over 1.2 eV, it missed the refractive index measured below the gap by 3% on average."}, "notes": ["In a magnet one shift for all transitions is crude, and those within an ion's own shell, which colour many such crystals, are missing.", "Spin–orbit coupling, which is left out, may change the gap and this spectrum.", "The onsets share the error of HSE06's gap. In our tests on 44 magnetic insulators of 3d metals, HSE06 missed the measured gap, mostly an edge of absorption, by 0.7 eV on average, and was usually too wide.", "Coordinates of k are in the reciprocal axes of the conventional cell.", "The remaining notes are on the crystal's structure and ground state.", "In our tests on five chlorides and bromides, the gap in r²SCAN with a U was up to 1.5 eV too narrow.", "r²SCAN+U+rVV10 can choose the wrong magnetic order, or give one to a crystal that really has none."], "structure": {"cell": {"a": 7.025, "b": 7.006, "c": 12.184, "beta": 124.39}, "sites": [["Na", "2a", 0, 0, 0], ["In", "4e", 0.2498, 0.0398, 0.7517], ["Cr", "2d", 0.5, 0, 0.5], ["Cl", "4e", 0.2031, 0.1923, 0.4746], ["Cl", "4e", 0.2926, 0.7244, 0.4818], ["Cl", "4e", 0.3173, -0.0016, 0.2676]], "relaxed_in": "r²SCAN+U+rVV10 (U = 1 eV on Cr)", "starting_structure": "a calculated one from the Alexandria database"}, "values": {"refractive_index_at_long_wavelengths": 2.03, "electronic_permittivity": 4.13, "refractive_index_at_589_nm": 2.11, "birefringence_at_long_wavelengths": 0.008, "birefringence_at_589_nm": 0.008, "abbe_number": null, "onset_of_direct_absorption_at_1_per_μm_eV": 2.82, "onset_above_band_gap_eV": 0.28, "onset_of_direct_absorption_at_10_per_μm_eV": 4.14, "direct_absorption_at_589_nm_per_μm": 0, "efficiency_of_an_ideal_solar_cell_0.5_μm_thick_by_direct_absorption_percent": 5.5}, "ground_state": {"method": "r²SCAN+U+rVV10", "program": "dft", "energy_above_hull_meV_per_atom": 28, "magnetic_order": "antiferromagnetic"}, "notes_on_the_results": {"notes": ["Every transition is moved up by 0.83 eV, which makes the least direct gap 2.59 eV, as in HSE06. The band gap in HSE06 is 2.54 eV, and without phonons nothing is absorbed between the two.", "The transition across r²SCAN+U+rVV10's least direct gap, at a point near k = (0.42, 0.5, −0.23), is weak: its Kane energy 2|p|²/m is 0.01 eV, as a mean over polarisations. The first transition at that point whose mean Kane energy is 1 eV or more lies 2.06 eV higher.", "Some polarisation reaches 1 per μm at 2.77 eV, and at 2.85 eV all of them do, a spread of 0.08 eV. The first polarisation lies at 55° from a and the last along b, 90° apart.", "Up to 10 eV, the mean ε₂, smoothed by 0.1 eV, has peaks of 0.19 at 3.0 eV, 2.5 at 4.6 eV, 7.2 at 6.2 eV and 4.1 at 7.7 eV.", "The mean index rises by 0.0790 from 656 to 486 nm, for an Abbe number of 14.1, which doesn't count, since the crystal absorbs at or near those wavelengths.", "Sunlight (AM1.5G) offers 5.7 mA/cm² above the band gap of 2.54 eV, of which a film 500 nm thick on a mirror, with no reflection at its front, absorbs 2.7. With only the radiative loss of a perfect absorber with that gap, a film's efficiency would be 5.5%.", "The remaining notes are on the crystal's structure and ground state.", "The spins lie 7.0 Å or more apart and hardly couple, so they would be paramagnetic at all but the lowest temperatures."]}, "run_times": {"this_property": ["HSE06 single point with band energies (20 atoms, 18 k-points, bands at 7 k-points, spin-polarised): 84 s on 16 vCPUs (Intel Xeon).", "r²SCAN+U+rVV10 single point with independent-particle optics (20 atoms, 90 k-points, 45-point k-mesh for the optics, 192 bands, k·p interpolation between the k-points, spin-polarised): 49 s on 16 vCPUs (AMD EPYC).", "r²SCAN+U+rVV10 single point with independent-particle optics (20 atoms, 90 k-points, 1 k-point for the optics, 45 empty bands, spin-polarised): 2.0 min on 16 vCPUs (Intel Xeon).", "Together these used 68 vCPU-minutes."]}}